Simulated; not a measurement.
{"formula": "SrGe2O5", "space_group": "C2/c", "property": "spin–orbit splittings at the band edges", "method": {"name": "r²SCAN with spin–orbit coupling", "program": "dft", "known_error": "In our tests on 11 semiconductors with no atom heavier than tellurium, r²SCAN's split-off energies were typically 5% under the measured ones (in Carrier and Wei, arXiv:cond-mat/0403409), while its gaps are usually too narrow, and its spin splittings have had only one test against measurement (Sakano et al., arXiv:1205.3005)."}, "notes": ["The bands, and so the gap, were made self-consistent with spin–orbit coupling, with no atom moved.", "The crystal has an inversion, which with time reversal keeps every level twofold, so no band's spins are split.", "Coordinates of k are in the reciprocal axes of the conventional cell.", "The remaining notes are on the crystal's structure and ground state.", "The gap in r²SCAN is typically 20 to 30% too narrow, by our tests."], "values": {"r²SCAN_gap_without_the_coupling_eV": 3.22, "r²SCAN_gap_with_the_coupling_eV": 3.22, "valence_top_at": "near k = (0.33, 0, −0.18)", "conduction_bottom_at": "Γ", "valence_spin_splitting_meV": 0, "valence_spin_splitting_coefficient_α_eV_Å": 0, "conduction_spin_splitting_meV": 0, "conduction_spin_splitting_coefficient_α_eV_Å": 0}, "structure": {"cell": {"a": 6.701, "b": 8.995, "c": 6.922, "beta": 112.65}, "sites": [["Sr", "4e", 0, 0.3352, 0.25], ["Ge", "4a", 0, 0, 0], ["Ge", "4e", 0, 0.6918, 0.25], ["O", "4e", 0, 0.063, 0.25], ["O", "8f", 0.1008, 0.1963, 0.6], ["O", "8f", 0.1956, 0.4279, 0.9249]], "relaxed_in": "r²SCAN", "starting_structure": "a guess, made by putting other elements into another crystal's structure, and relaxing or resizing it with learned potentials"}, "ground_state": {"method": "r²SCAN", "program": "dft", "energy_above_hull_meV_per_atom": 11, "magnetic_order": "none"}, "notes_on_the_results": {"notes": ["Without the coupling, neither edge is a threefold level that lies clear of the other bands, so no split-off energy is given."]}, "run_times": {"this_property": ["r²SCAN+SOC single point with band energies (16 atoms, 48 k-points, with a search for the band edges): 3.4 min on 16 vCPUs (AMD EPYC)."]}}